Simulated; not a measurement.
{"formula": "Ba8Cu3In4N5", "space_group": "Immm", "property": "electric field gradients and quadrupole couplings", "method": {"name": "r²SCAN+rVV10", "program": "dft", "known_error": "In our tests on 74 crystals, 83 quadrupole couplings of various elements lay typically 10% from the measured ones, and within 25% four times in five, though small ones can be far off."}, "notes": ["The gradients are for atoms at rest. Vzz is the tensor's principal value of largest size. A coupling is the size of eQVzz/h, for the isotope's tabulated quadrupole moment Q (Stone, IAEA, INDC(NDS)-0833, 2021). A site's number counts its element's sites in the structure's order.", "Spin–orbit coupling is left out, which can move the gradients at and beside In. In our tests it moved some heavy elements' by next to nothing, and Bi's in Bi₂Se₃ by over half."], "caution": "Some of these results are doubtful; see the notes after them.", "values": {"sites": {"Ba1": {"Vzz_1e21_V_per_m2": 10.0, "asymmetry": 0.83, "isotope": "137Ba", "quadrupole_coupling_size_MHz": 57.1, "highest_NQR_line_MHz": 31.6}, "Ba2": {"Vzz_1e21_V_per_m2": -6.97, "asymmetry": 0.41, "isotope": "137Ba", "quadrupole_coupling_size_MHz": 39.8, "highest_NQR_line_MHz": 20.4}, "Cu1": {"Vzz_1e21_V_per_m2": -6.48, "asymmetry": 0.06, "Vzz_axis": "along a (towards a neighbouring N)", "isotope": "63Cu", "quadrupole_coupling_size_MHz": 34.5, "highest_NQR_line_MHz": 17.2}, "Cu2": {"Vzz_1e21_V_per_m2": -13.1, "asymmetry": 0.03, "Vzz_axis": "along b (towards a neighbouring N)", "isotope": "63Cu", "quadrupole_coupling_size_MHz": 69.7, "highest_NQR_line_MHz": 34.9}, "In1": {"Vzz_1e21_V_per_m2": 5.55, "asymmetry": 0.64, "isotope": "115In", "quadrupole_coupling_size_MHz": 104, "highest_NQR_line_MHz": 16.7}, "In2": {"Vzz_1e21_V_per_m2": 5.37, "asymmetry": 0.87, "isotope": "115In", "quadrupole_coupling_size_MHz": 100, "highest_NQR_line_MHz": 15.6}, "N1": {"Vzz_1e21_V_per_m2": 5.63, "asymmetry": 0.39, "isotope": "14N", "quadrupole_coupling_size_MHz": 2.78, "highest_NQR_line_MHz": 2.36}, "N2": {"Vzz_1e21_V_per_m2": -1.26, "asymmetry": 0.98, "isotope": "14N", "quadrupole_coupling_size_MHz": 0.622, "highest_NQR_line_MHz": 0.62}}}, "structure": {"cell": {"a": 3.929, "b": 12.597, "c": 20.079}, "sites": [["Ba", "8l", 0, 0.3433, 0.403], ["Ba", "8l", 0, 0.3552, 0.2082], ["Cu", "2a", 0, 0, 0], ["Cu", "4i", 0, 0, 0.1923], ["In", "4g", 0, 0.3636, 0], ["In", "4i", 0, 0, 0.4196], ["N", "2b", 0, 0.5, 0.5], ["N", "8l", 0, 0.1475, 0.1948]], "relaxed_in": "r²SCAN+rVV10", "starting_structure": "a calculated one from the Open Quantum Materials Database"}, "ground_state": {"method": "r²SCAN+rVV10", "program": "dft", "energy_above_hull_meV_per_atom": 4, "magnetic_order": "none"}, "notes_on_the_results": {"notes": ["By Löwdin's projections, Cu1's d orbitals hold 9.63 electrons, and dxy + dx²−y² − (dxz + dyz)/2 − dz² is +0.25, with z along the axis of Vzz; Cu2's d orbitals hold 9.57 electrons, and dxy + dx²−y² − (dxz + dyz)/2 − dz² is +0.28, with z along the axis of Vzz. These counts move charge from anions to cations, so they compare only between sites with like neighbours, and to about 0.03 electron. A positive imbalance makes Vzz more positive, but uneven p orbitals, which aren't counted, often outweigh it.", "At Ba1, Ba2, In1, In2, N1 and N2, a coarser mesh of k-points may change the gradient by up to a quarter, or by 0.04 × 10²¹ V/m² where it is small.", "Where the asymmetry is near 1, Vzz's sign and axis say little."]}, "run_times": {"this_property": ["r²SCAN+rVV10 single point with electric field gradients, 2 runs (20 atoms): 31 s (216 k-points) and 47 s (432 k-points) on 16 vCPUs (AMD EPYC).", "r²SCAN+rVV10 single point (20 atoms, 216 k-points): 40 s on 16 vCPUs (AMD EPYC).", "Together these used 31 vCPU-minutes."]}}